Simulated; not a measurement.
{"formula": "RbPbAs", "space_group": "P6_3mc", "property": "band gap", "method": {"name": "HSE06, without phonons or spin–orbit coupling, but for the values that name the coupling", "program": "dft", "known_error": "In our tests on 56 compounds of Tl, Pb or Bi, HSE06 without spin–orbit coupling missed the measured gap by 0.5 eV on average, and was usually too wide."}, "notes": ["HSE06's band edges were sought on its k-mesh, at points where the ground state's bands lie at or near their edges, and where its own levels pointed to a narrower gap. So a place that symmetry doesn't fix is usually taken from those bands, and is only rough.", "The change that spin–orbit coupling makes to the gap is from HSE06 made self-consistent with it.", "In our tests on 16 gaps under 4 eV, HSE06 with the coupling was 0.2 eV narrower than measured on average, and it can be 1 eV narrower in an ionic crystal.", "Coordinates of k are in the reciprocal axes of the conventional cell.", "The remaining notes are on the crystal's structure and ground state.", "The ground state's two gaps alone don't show whether spin–orbit coupling has inverted the bands."], "caution": "Some of these results are doubtful; see the notes after them.", "structure": {"cell": {"a": 4.307, "c": 12.937}, "sites": [["Rb", "2b", "1/3", "2/3", 0], ["Pb", "2a", 0, 0, 0.2221], ["As", "2b", "1/3", "2/3", 0.3256]], "relaxed_in": "r²SCAN+rVV10", "starting_structure": "a calculated one, made by putting other elements into a structure from the Materials Project or the Crystallography Open Database and relaxing it with the learned potential PET-OMat"}, "values": {"band_gap_eV": 0.66, "gap_type": "indirect", "valence_top_at": "near k = (0.05, 0.05, 0)", "conduction_bottom_at": "Γ", "least_direct_gap_eV": 0.86, "least_direct_gap_at": "near k = (0.03, 0.03, 0)", "band_gap_with_spin_orbit_eV": 0.44, "least_direct_gap_with_spin_orbit_eV": 0.48}, "ground_state": {"method": "r²SCAN+rVV10", "program": "dft", "energy_above_hull_meV_per_atom": 0, "band_gap_eV": 0.57, "band_gap_with_spin_orbit_eV": 0.35, "magnetic_order": "none"}, "notes_on_the_results": {"notes": ["At their nearest, the two edges' k-points lie 0.14 Å⁻¹ apart.", "In so narrow a gap the coupling may have inverted the bands, which this calculation doesn't check."]}, "run_times": {"this_property": ["HSE06 single point with band energies (6 atoms, 147 k-points, bands at 4 k-points): 30 s on 16 vCPUs (Intel Xeon).", "HSE06+SOC single point with band energies (6 atoms, 147 k-points, bands at 2 k-points): 4.4 min on 32 vCPUs (Intel Xeon).", "Together these used 2.5 vCPU-hours."]}}